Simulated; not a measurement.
{"formula": "Bi2Se3", "space_group": "Pnma", "property": "point defect", "of": {"defect": "V on Bi's site", "site": ["Bi", "4c", 0.3449, 0.25, 0.9614]}, "method": {"name": "HSE06 supercell at one k-point, with the atoms held where r²SCAN+rVV10 left them after a search in PBEsol, and corrected for its size", "program": "VASP 6.6.1, with our DFT code for the band gap and the permittivities, and pydefect 0.10.1 for the correction", "known_error": "Twelve levels of V to Ni in five semiconductors, none an oxide or halide, lay 0.2 eV too near the valence band on average and up to 0.75."}, "notes": ["Charges from +2 to −2 were calculated, in a supercell of 60 atoms whose images lie 11.5 Å apart. There, at one mean-value k-point, away from Γ, VASP relaxed 27 defect structures with PBEsol, and then, with r²SCAN+rVV10, the best at each charge that the defect held. A relaxation stops, often at its first step in the second functional, once it is predicted to gain under 4 meV more in the first or 8 meV in the second, and that gain is counted. One that runs out of steps may have up to 50 meV left. The size correction (after Kumagai and Oba) uses a static permittivity of 19 to 109 by axis. Of two sites it is on the one that is lowest at a charge of +2, by 0.04 eV in PBEsol. Its other charges were started only there, and on another site its levels may differ.", "The remaining notes are on the crystal's structure and ground state.", "A real form can lie above another if it is made at high pressure or temperature. DFT can also misrank two forms, as r²SCAN puts rutile above anatase, and hcp Co above bcc.", "Without spin–orbit coupling, the gap in r²SCAN+rVV10 of a compound of Pb, Bi or Po can be far wider than the real one, as it is in PbTe and Bi₂Te₃.", "With spin–orbit coupling a gap in r²SCAN+rVV10 is usually too narrow, so it needn't be nearer the real one than the gap without."], "caution": "Some of these results are doubtful; see the notes after them.", "structure": {"cell": {"a": 11.963, "b": 4.121, "c": 11.541}, "sites": [["Bi", "4c", 0.0147, 0.25, 0.171], ["Bi", "4c", 0.3449, 0.25, 0.9614], ["Se", "4c", 0.0534, 0.25, 0.633], ["Se", "4c", 0.2161, 0.25, 0.3027], ["Se", "4c", 0.3745, 0.25, 0.5531]], "relaxed_in": "r²SCAN+rVV10", "starting_structure": "a measured one from the Crystallography Open Database"}, "values": {"host_band_gap_eV": 1.53, "stable_charges": [1, 0, -1], "transition_levels": [{"charges": "+1/0", "above_valence_band_eV": 0.32, "below_conduction_band_eV": 1.21}, {"charges": "0/-1", "above_valence_band_eV": 0.84, "below_conduction_band_eV": 0.69}]}, "ground_state": {"method": "r²SCAN+rVV10", "program": "our DFT code", "energy_above_hull_meV_per_atom": 11, "magnetic_order": "none"}, "notes_on_the_results": {"notes": ["VASP then ran HSE06 on four of the defect's structures and on the perfect cell, with the atoms held. Those are the states that were stable in r²SCAN or might become so, and the hybrid hasn't tested any other charge. The valence-band top is the perfect cell's highest level, moved by r²SCAN's step from its k-point to the true top, and the gap of 1.5 eV is HSE06's by our DFT code. These values leave out spin–orbit coupling, which narrows the ground state's gap by 0.48 eV.", "As the Fermi level rises through the gap, the defect's charge goes from +1 to 0, then −1. (+1/0) lies 0.32 eV above the valence-band top and 1.21 eV below the conduction-band bottom. (0/−1) lies 0.84 eV above the valence-band top and 0.69 eV below the conduction-band bottom.", "Counting from the valence-band top, the study from r²SCAN+rVV10's energies, in the same gap, has (+2/+1) at 0.38 eV; (+1/0) at 0.60 eV; (0/−1) at 0.97 eV.", "At a charge of +1, with one unpaired electron and 76% of the atoms' spin on one V, it has 5 Se at 2.28 to 2.61 Å, where Bi had 5 Se at 2.72 to 3.11 Å, and lies 0.8 Å off the site. At a charge of 0, with two unpaired electrons and 88% of the atoms' spin on one V, it has 5 Se at 2.40 to 2.68 Å, where Bi had 5 Se at 2.72 to 3.11 Å, and lies 0.6 Å off the site. At a charge of −1, with three unpaired electrons and 92% of the atoms' spin on one V, it has 5 Se at 2.58 to 2.73 Å, where Bi had 5 Se at 2.72 to 3.11 Å, and lies 0.3 Å off the site.", "At a charge of −2 at least one starting structure didn't settle, or rearranged the whole cell, and is left out. Where V has a partly filled d or f shell, its levels are less sure, since its structures and spins are r²SCAN's, and a hybrid too can misplace such a shell.", "Places off the site weren't searched at a charge of +2, and so small an ion may lie lower at one. Only the nearest neighbours are listed, so longer bonds may be left out.", "The remaining notes are on the crystal's structure and ground state.", "The crystal lies 11 meV per atom above another structure of this formula, a measured one (COD 9011965) in space group R-3m.", "The ground state's band edges weren't searched for again with spin–orbit coupling, so its gap with that may be too wide."]}, "run_times": {"this_property": ["Our DFT code, r²SCAN single point (20 atoms, 20 k-points): 21 s on 4 vCPUs (AMD EPYC).", "Our DFT code, r²SCAN single point (20 atoms, 84 k-points): 16 s on 16 vCPUs (AMD EPYC).", "Our DFT code, r²SCAN single point with band energies, 4 runs (20 atoms, 20 k-points): from 13 s (bands at 22 k-points) to 20 s (bands at 55 k-points) on 16 vCPUs (AMD EPYC), summing to 68 s.", "Our DFT code, r²SCAN single point with band energies (20 atoms, 32 k-points, bands at 4 k-points): 22 s on 4 vCPUs (AMD EPYC).", "Our DFT code, HSE06 single point with band energies (20 atoms, 32 k-points, bands at 5 k-points): 4.8 min on 32 vCPUs (AMD EPYC).", "Our DFT code, r²SCAN DFPT Γ-point phonons, permittivity and Born charges with their ground state (20 atoms, 40 k-points, further k-points of its own for the field's response): 4.8 min on 16 vCPUs (AMD EPYC).", "pydefect, finite-size charge corrections, 27 runs: 2 to 4 s each on 4 vCPUs, summing to 58 s.", "Its runs, timed or not, include those on the perfect crystal, and the semilocal search for the defect's structures."]}}